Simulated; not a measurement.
{"formula": "Y3PtGa3", "space_group": "C2/m", "property": "electric field gradients and quadrupole couplings", "method": {"name": "r²SCAN", "program": "dft", "known_error": "These runs use's own PAW data, which differ from the ground state's."}, "notes": ["The gradients are for atoms at rest. Vzz is the tensor's principal value of largest size. A coupling is the size of eQVzz/h, for the isotope's tabulated quadrupole moment Q (Stone, IAEA, INDC(NDS)-0833, 2021). A site's number counts its element's sites in the structure's order.", "Spin–orbit coupling is left out, which can move the gradients at and beside Pt. In our tests it moved some heavy elements' by next to nothing, and Bi's in Bi₂Se₃ by over half.", "We haven't compared a gradient at Pt with measurement, so the known error doesn't cover it."], "caution": "Some of these results are doubtful; see the notes after them.", "structure": {"cell": {"a": 10.664, "b": 4.321, "c": 14.245, "beta": 109.63}, "sites": [["Y", "4i", 0.0332, 0, 0.382], ["Y", "4i", 0.1049, 0, 0.9241], ["Y", "4i", 0.2393, 0, 0.2338], ["Pt", "4i", 0.2518, 0, 0.613], ["Ga", "4i", 0.3611, 0, 0.4628], ["Ga", "4i", 0.3915, 0, 0.9243], ["Ga", "4i", 0.4711, 0, 0.7705]], "relaxed_in": "r²SCAN", "starting_structure": "a calculated one from the Alexandria database"}, "values": {"sites": {"Y1": {"Vzz_1e21_V_per_m2": -3.22, "asymmetry": 0.38}, "Y2": {"Vzz_1e21_V_per_m2": 1.79, "asymmetry": 0.51}, "Y3": {"Vzz_1e21_V_per_m2": -2.66, "asymmetry": 0.03}, "Pt": {"Vzz_1e21_V_per_m2": 21.2, "asymmetry": 0.19, "Vzz_axis": "towards a neighbouring Ga"}, "Ga1": {"Vzz_1e21_V_per_m2": -6.72, "asymmetry": 0.89, "isotope": "69Ga", "quadrupole_coupling_size_MHz": 27.8, "highest_NQR_line_MHz": 15.6}, "Ga2": {"Vzz_1e21_V_per_m2": 3.7, "asymmetry": 0.36, "isotope": "69Ga", "quadrupole_coupling_size_MHz": 15.3, "highest_NQR_line_MHz": 7.82}, "Ga3": {"Vzz_1e21_V_per_m2": 3.16, "asymmetry": 0.24, "isotope": "69Ga", "quadrupole_coupling_size_MHz": 13.1, "highest_NQR_line_MHz": 6.6}}}, "ground_state": {"method": "r²SCAN", "program": "dft", "energy_above_hull_meV_per_atom": 14, "magnetic_order": "none"}, "notes_on_the_results": {"notes": ["By Löwdin's projections in the DFT code, Pt's d orbitals hold 8.95 electrons, and dxy + dx²−y² − (dxz + dyz)/2 − dz² is −0.03, with z along the axis of Vzz. These counts move charge from anions to cations, so they compare only between sites with like neighbours, and to about 0.03 electron. A positive imbalance makes Vzz more positive, but uneven p orbitals, which aren't counted, often outweigh it.", "The gradient at Pt is what is left of large parts that cancel.", "At Y1, Y2, Y3, Ga1, Ga2 and Ga3, a coarser mesh of k-points may change the gradient by up to a quarter, or by 0.04 × 10²¹ V/m² where it is small.", "Where the asymmetry is near 1, Vzz's sign and axis say little."]}, "run_times": {"this_property": ["r²SCAN single point with electric field gradients (14 atoms, 735 k-points): 56 s on 16 vCPUs (Intel Xeon).", "r²SCAN single point with electric field gradients on a coarser k-mesh as a check (14 atoms, 288 k-points): 1.8 min on 4 vCPUs (Intel Xeon).", "r²SCAN single point (14 atoms, 288 k-points): 23 s on 16 vCPUs (AMD EPYC).", "Together these used 28 vCPU-minutes."]}}